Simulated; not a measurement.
{"formula": "KCaNpBr6", "space_group": "P-31c", "property": "effective masses", "method": {"name": "r²SCAN+rVV10 without spin–orbit coupling or phonons, as the bare bands' conductivity masses, averaged over each edge's carriers at 300 K", "program": "The DFT code and BoltzTraP2 26.3.1"}, "notes": ["A carrier's mass is the harmonic mean over directions.", "The distance to the next band is the least at one k-point, among the states within 0.1 eV of the edge.", "The masses are averaged over magnetic domains.", "The moments are held in their order, which a real crystal may have lost at 300 K. Another order, even of nearly the same energy, can halve or double a heavy mass.", "Values are capped at 50 mₑ. A heavier mass is only rough, and the interpolation's noise can make it far too light.", "In reality an actinide's 5f bands are much changed by spin–orbit coupling and by correlation, which are left out, so the figures for any edge that is made of them are only a rough guide.", "The remaining notes are on the crystal's structure and ground state.", "A partly filled 5f shell has several states in r²SCAN, and a calculation can end in one that is up to 0.1 eV per atom above the lowest, with another gap and another ranking of the magnetic orders.", "The ground state's moments on neptunium are the spins alone, without the orbital moments that spin–orbit coupling brings. The real moments on neptunium, and their order, may be quite different, or they may vanish.", "r²SCAN puts the filled 5f levels of neptunium too high and the empty ones too low, so the real gap may be much wider than r²SCAN's, as it was by 1.5 to 2 eV in our tests of three dioxides.", "r²SCAN+rVV10 can choose the wrong magnetic order, or give one to a crystal that really has none."], "caution": "Some of these results are doubtful; see the notes after them.", "values": {"electron_mass_mₑ": "over 50", "electron_masses_by_direction_mₑ": {"in the ab plane": "over 50", "along c": "over 50"}, "electron_density_of_states_mass_mₑ": 24, "effective_density_of_conduction_states_at_300_K_per_cm3": 2.9e+21, "distance_to_the_next_conduction_band_of_its_spin_eV": 0.0, "hole_mass_mₑ": "over 50", "hole_masses_by_direction_mₑ": {"in the ab plane": "over 50", "along c": "over 50"}, "hole_density_of_states_mass_mₑ": 15, "effective_density_of_valence_states_at_300_K_per_cm3": 1.5e+21, "distance_to_the_next_valence_band_of_its_spin_eV": 0.0}, "structure": {"cell": {"a": 7.481, "c": 13.536}, "sites": [["K", "2b", 0, 0, 0], ["Ca", "2c", "1/3", "2/3", 0.25], ["Np", "2d", "2/3", "1/3", 0.25], ["Br", "12i", -0.0017, 0.3643, 0.6292]], "relaxed_in": "r²SCAN+rVV10", "starting_structure": "a calculated one from the Alexandria database"}, "ground_state": {"method": "r²SCAN+rVV10", "program": "dft", "energy_above_hull_meV_per_atom": 45, "magnetic_order": "antiferromagnetic"}, "notes_on_the_results": {"notes": ["Electrons: 1400 mₑ in the ab plane and 2800 along c, with a harmonic mean of 1700. Their density-of-states mass, with all bands and valleys, is 23.6 mₑ. Two bands of one spin meet at the edge, to within 5 meV.", "Holes: 58 mₑ in the ab plane and 480 along c, with a harmonic mean of 82. Their density-of-states mass, with all bands and valleys, is 15.3 mₑ. At the edge's own wavevector, the next band of its spin lies 0.01 eV lower. Among the states within 0.1 eV of the edge, that vertical distance falls to zero.", "The gap of these bands, 1.95 eV, is well under HSE06's, 3.85, so their edges may be other states than the real ones, or have other shapes.", "The magnetic cell is twice as large as the crystal's primitive cell. That folds the bands, so the next band can be the same one, brought from another wavevector.", "The interpolation failed our checks on a uniform k-mesh of 54 points, so these masses are from one of 128, with any finer points near the band edges.", "The remaining notes are on the crystal's structure and ground state.", "In its magnetic order, a distortion strains the crystal by up to 0.6% and shifts atoms by up to 0.03 Å, which is averaged out in the structure that is given."], "on_the_method": {"known_error": "We have no test on magnets or on bands as narrow as its electrons' and holes', whose masses depend strongly on the functional, and whose real carriers often hop as small polarons."}}, "run_times": {"this_property": ["r²SCAN+rVV10 single point with band energies, 13 runs (36 atoms, 45 k-points, spin-polarised): from 12 min to 30 min (both of those: bands at 160 k-points) on 16 vCPUs, summing to 4.6 h.", "BoltzTraP2, band interpolation and Boltzmann transport, 2 runs (36 atoms, 28 bands): 3 s (46 irreducible k-points) and 4 s (20 irreducible k-points) on 4 vCPUs.", "Together these used 73 vCPU-hours."]}}